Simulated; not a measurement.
{"formula": "La3CuGa3Ge2", "space_group": "P-62m", "property": "plasma frequency and Fermi velocity", "method": {"name": "r²SCAN", "program": "The DFT code and BoltzTraP2 26.3.1", "known_error": "In our tests on 28 metals, its plasma frequencies missed the measured ones by 13% in the median and were mostly too high, most of all in the magnets Fe and FeSn, at 1.7 and 2.6 times the measured."}, "notes": ["BoltzTraP2 interpolated the bands from 96 irreducible k-points. The sums over the Fermi surface are at 300 K, without spin–orbit coupling. The plasma frequency is Drude's, unscreened. All electrons are taken to have one mean free path λ, which isn't calculated. Correlations that make electrons heavier are left out."], "values": {"plasma_frequency_eV": 2.87, "rms_fermi_velocity_1e5_m_per_s": 3.91, "resistivity_times_mean_free_path_1e-16_ohm_m2": 24.7, "lowest_plasma_frequency_eV": 2.8, "highest_plasma_frequency_eV": 2.91, "resistivity_times_mean_free_path_along_best_axis_1e-16_ohm_m2": 23.6, "resistivity_times_mean_free_path_along_worst_axis_1e-16_ohm_m2": 27.2}, "structure": {"cell": {"a": 7.361, "c": 4.33}, "sites": [["La", "3f", 0.399, 0, 0], ["Cu", "1a", 0, 0, 0], ["Ga", "3g", 0.7775, 0, 0.5], ["Ge", "2d", "1/3", "2/3", 0.5]], "relaxed_in": "r²SCAN", "starting_structure": "a calculated one from the Alexandria database"}, "ground_state": {"method": "r²SCAN", "program": "dft", "energy_above_hull_meV_per_atom": 136, "magnetic_order": "none"}, "notes_on_the_results": {"notes": ["The plasma frequency is 2.91 eV in the ab plane and 2.80 along c, with a root mean square of 2.87. On their own k-mesh, these sums have 0.47 states per eV and atom at the Fermi level.", "The resistivity times λ is 23.6 × 10⁻¹⁶ Ω m² in the ab plane and 27.2 along c, with a harmonic mean of 24.7."]}, "run_times": {"this_property": ["r²SCAN single point with band energies, 2 runs (9 atoms, 243 k-points): 28 s (bands at 48 k-points) and 38 s (bands at 96 k-points) on 4 vCPUs (Intel Xeon).", "r²SCAN single point with band energies (9 atoms, 243 k-points, bands at 320 k-points): 37 s on 16 vCPUs (Intel Xeon).", "BoltzTraP2, band interpolation and Boltzmann transport, 2 runs (9 atoms, 4 bands): 3 s (48 irreducible k-points) and 3 s (96 irreducible k-points) on 4 vCPUs (Intel Xeon).", "Together these used 15 vCPU-minutes."]}}